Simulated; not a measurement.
{"formula": "Cs3AcU2Se6", "space_group": "C2/m", "property": "effective masses", "method": {"name": "r²SCAN+rVV10 without spin–orbit coupling or phonons, as the bare bands' conductivity masses, averaged over each edge's carriers at 300 K", "program": "The DFT code and BoltzTraP2 26.3.1"}, "notes": ["A carrier's mass is the harmonic mean over directions.", "The distance to the next band is the least at one k-point, among the states within 0.1 eV of the edge.", "A density-of-states mass is that of one band with both spins which would hold as many carriers.", "The moments are held in their order, which a real crystal may have lost at 300 K. Another order, even of nearly the same energy, can halve or double a heavy mass.", "Values are capped at 50 mₑ. A heavier mass is only rough, and the interpolation's noise can make it far too light.", "In reality an actinide's 5f bands are much changed by spin–orbit coupling and by correlation, which are left out, so the figures for any edge that is made of them are only a rough guide.", "Coordinates of k are in the reciprocal axes of the conventional cell.", "The remaining notes are on the crystal's structure and ground state.", "A partly filled 5f shell has several states in r²SCAN, and a calculation can end in one that is up to 0.1 eV per atom above the lowest, with another gap and another ranking of the magnetic orders.", "The ground state's moments on uranium are the spins alone, without the orbital moments that spin–orbit coupling brings. The real moments on uranium, and their order, may be quite different, or they may vanish.", "r²SCAN puts the filled 5f levels of uranium too high and the empty ones too low, so the real gap may be much wider than r²SCAN's.", "r²SCAN+rVV10 can choose the wrong magnetic order, or give one to a crystal that really has none."], "caution": "Some of these results are doubtful; see the notes after them.", "structure": {"cell": {"a": 7.678, "b": 13.322, "c": 8.723, "beta": 107.15}, "sites": [["Cs", "2a", 0, 0, 0], ["Cs", "4g", 0, 0.3362, 0], ["Ac", "2d", 0, 0.5, 0.5], ["U", "4h", 0, 0.1668, 0.5], ["Se", "4i", 0.2179, 0, 0.6923], ["Se", "8j", 0.2378, 0.327, 0.694]], "relaxed_in": "r²SCAN+rVV10", "starting_structure": "a calculated one from the Alexandria database"}, "values": {"electron_mass_mₑ": 0.42, "electron_masses_by_direction_mₑ": {"at 8° from a": 0.36, "along b": 0.37, "at 8° from the normal to the ab plane": 0.61}, "electron_density_of_states_mass_mₑ": 0.59, "effective_density_of_conduction_states_at_300_K_per_cm3": 1.2e+19, "conduction_bottom_at": "zone-boundary point k = (0, 1, 0)", "distance_to_the_next_conduction_band_of_its_spin_eV": 0.37, "distance_to_the_conduction_bottom_of_the_other_spin_eV": 0.24, "hole_mass_mₑ": 7.6, "hole_masses_by_direction_mₑ": {"along b": 5.1, "along a": 5.3, "normal to the ab plane": "over 50"}, "hole_density_of_states_mass_mₑ": 6.9, "effective_density_of_valence_states_at_300_K_per_cm3": 4.5e+20, "valence_top_at": "near k = (0.28, 0.96, −0.54)", "distance_to_the_next_valence_band_of_its_spin_eV": 0.0, "distance_to_the_valence_top_of_the_other_spin_eV": 2.29}, "ground_state": {"method": "r²SCAN+rVV10", "program": "dft", "energy_above_hull_meV_per_atom": 7, "magnetic_order": "ferromagnetic"}, "notes_on_the_results": {"notes": ["Holes, whose edge lies at a point near k = (0.28, 0.96, −0.54): 5.06 mₑ along b, 5.26 along a and 170 normal to the ab plane, with a harmonic mean of 7.62. Their density-of-states mass, that of one band with both spins which would hold as many carriers as all their valleys do, is 6.85 mₑ. At the edge's own wavevector, the next band of its spin lies 0.05 eV lower. Among the states within 0.1 eV of the edge, that vertical distance falls to zero. The other spin's edge lies about 2.29 eV lower.", "HSE06 puts the valence top near k = (0.33, 1, −0.33), so the holes' masses may differ from these.", "The gap of these bands, 0.20 eV, is well under HSE06's, 1.08, so their edges may be other states than the real ones, or have other shapes."], "on_the_method": {"known_error": "We have no test on magnets or on bands as narrow as its holes', whose masses depend strongly on the functional, and whose real carriers often hop as small polarons."}}, "run_times": {"this_property": ["r²SCAN+rVV10 single point with band energies, 7 runs (12 atoms, 100 k-points, spin-polarised): from 7.4 min (bands at 117 k-points) to 14 min (bands at 320 k-points) on 16 vCPUs (Intel Xeon), summing to 72 min.", "BoltzTraP2, band interpolation and Boltzmann transport (12 atoms, 11 bands, 679 irreducible k-points): 25 s on 4 vCPUs (AMD EPYC).", "Together these used 19 vCPU-hours."]}}